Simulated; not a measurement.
{"formula": "Nb3MoSe8", "space_group": "Pm", "property": "altermagnetism and spin splitting", "method": {"name": "r²SCAN+rVV10", "program": "dft", "known_error": "Its classing of a given order agreed with a second analysis for all 137 antiferromagnets in our tests, so it is as sure as the calculated order and structure."}, "notes": ["The remaining notes are on the crystal's structure and ground state.", "r²SCAN+rVV10 can give a metal moments that are too large, or that the real one lacks, and can choose the wrong order."], "caution": "The crystal's structure or ground state is in some doubt; see the notes after the results.", "values": {"is_altermagnet": false, "largest_spin_moment_within_a_sphere_μB": 0.5}, "structure": {"cell": {"a": 5.939, "b": 3.428, "c": 13.037, "beta": 98.75}, "sites": [["Nb", "1a", 0, 0, 0], ["Nb", "1a", 0.4928, 0, 0.4997], ["Nb", "1b", 0.5029, 0.5, -0.0001], ["Mo", "1b", 0.0108, 0.5, 0.4995], ["Se", "1a", 0.2908, 0, 0.87], ["Se", "1a", 0.3776, 0, 0.1296], ["Se", "1a", 0.7967, 0, 0.3744], ["Se", "1a", 0.8803, 0, 0.6245], ["Se", "1b", 0.2878, 0.5, 0.3688], ["Se", "1b", 0.3746, 0.5, 0.63], ["Se", "1b", 0.7903, 0.5, 0.8685], ["Se", "1b", 0.8775, 0.5, 0.1309]], "relaxed_in": "r²SCAN+rVV10", "starting_structure": "a calculated one from the Materials Project"}, "ground_state": {"method": "r²SCAN+rVV10", "program": "dft", "energy_above_hull_meV_per_atom": 12, "magnetic_order": "antiferromagnetic"}, "notes_on_the_results": {"notes": ["In the calculated order, spins are parallel out to 3.43 Å, and opposed in all of the Mo–Mo pairs at 5.94 Å and in all of the Nb1–Nb1 pairs at 5.94 Å. That leaves out the Nb atoms with smaller moments. An element's sites are numbered as they come in the structure. The real crystal's pattern can be another.", "It isn't an altermagnet, since a translation takes one spin's atoms to the other's, which makes the two spins' bands the same at every k-point. None of the orders that were searched is one.", "The remaining notes are on the crystal's structure and ground state.", "The ground state's bands, in r²SCAN+rVV10, touch or overlap only slightly, and that functional can close a real gap."]}}